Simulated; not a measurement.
{"formula": "HoMn2Ge2", "space_group": "I4/mmm", "property": "relaxed structure and formation energy", "method": {"name": "r²SCAN", "program": "our DFT code", "known_error": "On magnetic metals in our tests, it missed measured formation enthalpies by 0.08 eV per atom and volumes by 2% on average. Its competing phases and elements may have used one too. Put on one zero, their energies agreed within 0.13 meV per atom in nine of ten, but about one magnetic run in fifty ended in another state."}, "notes": ["A learned potential took the relaxation's first steps, and DFT finished it. No distortion of lower symmetry was looked for, except any that an order of spins or orbitals brings, so the crystal may be unstable against one.", "The hull is built from a list of measured and predicted phases of these elements, in the same method. Most of those were relaxed by a learned potential and then loosely by DFT, which in a few left the potential's cell as it was.", "The states at the Fermi level are averaged over about 0.1 eV.", "Our list of phases has no other structure of this formula, so none was compared.", "Ho is calculated as trivalent, with its 4f electrons held in the core, so their moment and levels are left out. Its PAW file is pslibrary's, regenerated with an added f projector that was set by agreement with VASP.", "Holding 4f in the core leaves false steps in formation energy from one lanthanide to the next. The energy above the hull mostly cancels these steps. A frozen 4f shell overstates the lanthanides' contraction. In our r²SCAN tests against measured cells, insulators' volumes were typically 2% too large with Pr or Nd and 1 to 2% too small with Dy to Tm, against 0.5% too large with Y, La or Lu.", "r²SCAN can give a metal moments that are too large, or that the real one lacks, and can choose the wrong order.", "r²SCAN's large moments on Mn made several metals' volumes over 5% too large in our tests."], "caution": "Some of these results are doubtful; see the notes after them.", "values": {"formation_energy_eV_per_atom": -0.578, "energy_above_hull_meV_per_atom": 0, "band_gap_eV": 0.0, "states_at_fermi_level_per_eV_per_atom": 0.5, "unenhanced_sommerfeld_coefficient_mJ_per_K2_per_mol_of_atoms": 1.18, "density_g_per_cm3": 7.81, "volume_Å3_per_atom": 17.85, "magnetic_order_without_4f_moments": "antiferromagnetic", "kind_of_order_is_decided_in_this_method": true, "net_moment_without_4f_moments_μB_per_formula_unit": 0.0, "dimensions_of_bonding": 3, "is_polar": false, "nearest_neighbours_Å": {"Ge–Ge": 2.5, "Mn–Ge": 2.5, "Ho–Ge": 3.13}, "neighbours": {"Ho": "8 Ge at 3.13 Å and 8 Mn at 3.39 Å", "Mn": "4 Ge at 2.50 Å, 4 Mn at 2.87 Å and 4 Ho at 3.39 Å", "Ge": "1 Ge at 2.50 Å, 4 Mn at 2.50 Å and 4 Ho at 3.13 Å"}, "lowest_mixture_of_other_formulas": [{"formula": "Ho3Mn2Ge4", "space_group": "C2/m", "share_of_atoms": 0.45, "formation_energy_eV_per_atom": -0.734, "structure_is_by_analogy": true}, {"formula": "Mn5Ge3", "space_group": "P6_3/mcm", "share_of_atoms": 0.4, "formation_energy_eV_per_atom": -0.193, "structure_is_from": "the Materials Project"}, {"formula": "HoMnGe", "space_group": "Pnma", "share_of_atoms": 0.15, "formation_energy_eV_per_atom": -0.711, "structure_is_from": "the Materials Project"}], "energy_above_that_mixture_meV_per_atom": -64}, "structure": {"cell": {"a": 4.055, "c": 10.857}, "sites": [["Ho", "2a", 0, 0, 0], ["Mn", "4d", 0, 0.5, 0.25], ["Ge", "4e", 0, 0, 0.3849]], "relaxed_in": "r²SCAN", "before_relaxation": {"source": "a calculated one from the Materials Project", "space_group": "I4/mmm", "cell": {"a": 4.056, "c": 10.956}, "sites": [["Ho", "2a", 0, 0, 0], ["Mn", "4d", 0, 0.5, 0.25], ["Ge", "4e", 0, 0, 0.3875]]}}, "notes_on_the_results": {"notes": ["The formation energy is relative to hcp Ho (taken without spin, though weak 5d moments would lower it by about 20 meV per atom), antiferromagnetic δ-Mn (lower in r²SCAN than its usual form) and diamond Ge.", "The relaxed crystal is itself among the listed phases, one from the Materials Project, and the Materials Project or the COD lists a sample in its space group.", "In its magnetic order, a distortion shifts atoms by up to 0.03 Å, which is averaged out in the structure that is given."]}, "run_times": {"relaxation_and_ground_state": ["The learned potential PET-OMat, first guess at the structure, which DFT may not use (5 atoms): 13 s on 4 vCPUs (AMD EPYC).", "Our DFT code, r²SCAN single point, 23 runs: from 7 s (5 atoms, 512 k-points, light settings) to 36 s (5 atoms, 1,600 k-points, spin-polarised) on 4 vCPUs (AMD EPYC), summing to 6.0 min.", "Our DFT code, r²SCAN single point, 10 runs (spin-polarised): from 8 s (10 atoms, 288 k-points, light settings) to 26 s (20 atoms, 400 k-points) on 16 vCPUs (AMD EPYC), summing to 2.6 min.", "Our DFT code, r²SCAN relaxation, 2 runs (5 atoms, 512 k-points, spin-polarised, 6 steps): 16 to 25 s each on 4 vCPUs (AMD EPYC).", "Our DFT code, r²SCAN relaxation, 6 runs (spin-polarised): from 9 s (5 atoms, 512 k-points, 6 steps) to 42 s (20 atoms, 128 k-points, 7 steps) on 16 vCPUs (AMD EPYC), summing to 2.2 min.", "Our DFT code, r²SCAN single point with band energies (20 atoms, 400 k-points, bands at 77 k-points, spin-polarised): 50 s on 16 vCPUs (AMD EPYC).", "Together these used 2.0 vCPU-hours."]}}